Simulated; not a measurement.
{"series": "A free film of monoclinic (P2₁/c) Hf0.5Zr0.5O2 with (-111) faces, 5 layers of cations thick, bare", "what_changes": "the strain", "about": "These values are gathered from the members' own records, and the series may have further members that aren't given here. A pair of members is compared in the methods that have both. The methods disagree on it if two put it in opposite orders, each by more than any stated margin, and it's otherwise too close to tell if one is within that margin. Signs are counted likewise. A percentage is null where the mean size is within the margin. Agreement between methods doesn't show that they're right.", "quantities": [{"quantity": "the mean surface energy of its two faces, in J/m²", "methods_and_checks": ["Single points, in VASP unless another code is named, on r²SCAN+rVV10 structures that the learned potential PET-MAD searched, at 0 K with static nuclei. One-shot HSE06 is HSE06's energy and levels on r²SCAN+rVV10's orbitals, without self-consistency. r²SCAN+rVV10's bare surface energies, as means over Wulff shapes, against 17 measured on oxides, nearly all by calorimetry on powders: 28% off on average (our mark is 25%), and 7 are too large in size; the changes between them are 79% off (mark 50%), and 37 of 49 go the right way. This missed our marks. The measurements disagree too: monoclinic ZrO2 has 3.45 J/m² by its heat of solution (Radha et al., 2009), and 1.93 by that of adsorbing water (Drazin and Castro, 2015). r²SCAN+rVV10's shifts of the outer atoms, against 18 from diffraction on TiO2, Al2O3, MgO and ZnO: 64% off on average (our mark is 40%), and 12 are too large in size; 16 of 18 have the right sign. This missed our marks. A search with twice the effort, from another seed, found a lower form, by over 0.02 J/m², in 0 of 40 bare films that keep their phase. The largest gain was 0.00 J/m², or 0% of their mean surface energy. The records give the forms so found, but a film with no such start may have missed as much."], "members": [{"member": "at -3% biaxial strain", "r²SCAN+rVV10": 1.323, "r²SCAN": 1.057, "PBEsol": 1.011, "LDA": 1.268, "one-shot HSE06": 0.924}, {"member": "at -1.5% biaxial strain", "r²SCAN+rVV10": 1.381, "r²SCAN": 1.14, "PBEsol": 1.072, "LDA": 1.293, "one-shot HSE06": 1.02}, {"member": "at its crystal's own lattice", "r²SCAN+rVV10": 1.429, "r²SCAN": 1.196, "PBEsol": 1.127, "LDA": 1.342, "one-shot HSE06": 1.082}, {"member": "at +1.5% biaxial strain", "r²SCAN+rVV10": 1.477, "r²SCAN": 1.255, "PBEsol": 1.184, "LDA": 1.394, "one-shot HSE06": 1.15}, {"member": "at +3% biaxial strain", "r²SCAN+rVV10": 1.529, "r²SCAN": 1.315, "PBEsol": 1.242, "LDA": 1.446, "one-shot HSE06": 1.218}, {"member": "with its lattice free", "r²SCAN+rVV10": 1.399, "r²SCAN": 1.181, "PBEsol": 1.087, "LDA": 1.258, "one-shot HSE06": 1.055}], "agreement": {"margin": 0.02, "all methods": {"on_each_member's_sign": {"agree": 6, "disagree": 0}, "on_each_pair's_order": {"agree": 12, "disagree": 1, "too_close_to_tell": 2}}, "r²SCAN against r²SCAN+rVV10": {"on_each_member's_sign": {"agree": 6, "disagree": 0}, "on_each_pair's_order": {"agree": 13, "disagree": 0, "too_close_to_tell": 2}, "mean_difference": -0.232, "mean_absolute_difference_as_percent_of_the_mean_size": 16.3, "mean_absolute_difference_in_changes_between_members_as_percent_of_their_mean_size": 25.2}, "PBEsol against r²SCAN+rVV10": {"on_each_member's_sign": {"agree": 6, "disagree": 0}, "on_each_pair's_order": {"agree": 14, "disagree": 0, "too_close_to_tell": 1}, "mean_difference": -0.303, "mean_absolute_difference_as_percent_of_the_mean_size": 21.3, "mean_absolute_difference_in_changes_between_members_as_percent_of_their_mean_size": 14.0}, "LDA against r²SCAN+rVV10": {"on_each_member's_sign": {"agree": 6, "disagree": 0}, "on_each_pair's_order": {"agree": 13, "disagree": 0, "too_close_to_tell": 2}, "mean_difference": -0.0895, "mean_absolute_difference_as_percent_of_the_mean_size": 6.3, "mean_absolute_difference_in_changes_between_members_as_percent_of_their_mean_size": 33.3}, "one-shot HSE06 against r²SCAN+rVV10": {"on_each_member's_sign": {"agree": 6, "disagree": 0}, "on_each_pair's_order": {"agree": 14, "disagree": 0, "too_close_to_tell": 1}, "mean_difference": -0.348, "mean_absolute_difference_as_percent_of_the_mean_size": 24.5, "mean_absolute_difference_in_changes_between_members_as_percent_of_their_mean_size": 40.4}}}, {"quantity": "the film's energy over the compound's usual crystal, in meV per cation", "methods_and_checks": ["Single points, in VASP unless another code is named, on r²SCAN+rVV10 structures that the learned potential PET-MAD searched, at 0 K with static nuclei. One-shot HSE06 is HSE06's energy and levels on r²SCAN+rVV10's orbitals, without self-consistency. r²SCAN+rVV10's bare surface energies, as means over Wulff shapes, against 17 measured on oxides, nearly all by calorimetry on powders: 28% off on average (our mark is 25%), and 7 are too large in size; the changes between them are 79% off (mark 50%), and 37 of 49 go the right way. This missed our marks. The measurements disagree too: monoclinic ZrO2 has 3.45 J/m² by its heat of solution (Radha et al., 2009), and 1.93 by that of adsorbing water (Drazin and Castro, 2015). r²SCAN+rVV10's shifts of the outer atoms, against 18 from diffraction on TiO2, Al2O3, MgO and ZnO: 64% off on average (our mark is 40%), and 12 are too large in size; 16 of 18 have the right sign. This missed our marks. A search with twice the effort, from another seed, found a lower form, by over 0.02 J/m², in 0 of 40 bare films that keep their phase. The largest gain was 0.00 J/m², or 0% of their mean surface energy. The records give the forms so found, but a film with no such start may have missed as much."], "members": [{"member": "at -3% biaxial strain", "r²SCAN+rVV10": 432.7, "r²SCAN": 379.8, "PBEsol": 341.7, "LDA": 366.0, "one-shot HSE06": 334.6}, {"member": "at -1.5% biaxial strain", "r²SCAN+rVV10": 389.7, "r²SCAN": 333.1, "PBEsol": 303.2, "LDA": 341.3, "one-shot HSE06": 295.8}, {"member": "at its crystal's own lattice", "r²SCAN+rVV10": 392.1, "r²SCAN": 328.3, "PBEsol": 309.2, "LDA": 368.2, "one-shot HSE06": 297.0}, {"member": "at +1.5% biaxial strain", "r²SCAN+rVV10": 437.1, "r²SCAN": 367.3, "PBEsol": 356.5, "LDA": 436.0, "one-shot HSE06": 342.2}, {"member": "at +3% biaxial strain", "r²SCAN+rVV10": 518.5, "r²SCAN": 443.1, "PBEsol": 438.0, "LDA": 536.5, "one-shot HSE06": 423.2}, {"member": "with its lattice free", "r²SCAN+rVV10": 383.8, "r²SCAN": 324.0, "PBEsol": 298.2, "LDA": 345.2, "one-shot HSE06": 289.6}], "agreement": {"margin": 3.0, "all methods": {"on_each_member's_sign": {"agree": 6, "disagree": 0}, "on_each_pair's_order": {"agree": 11, "disagree": 3, "too_close_to_tell": 1}}, "r²SCAN against r²SCAN+rVV10": {"on_each_member's_sign": {"agree": 6, "disagree": 0}, "on_each_pair's_order": {"agree": 13, "disagree": 1, "too_close_to_tell": 1}, "mean_difference": -63.0, "mean_absolute_difference_as_percent_of_the_mean_size": 14.8, "mean_absolute_difference_in_changes_between_members_as_percent_of_their_mean_size": 18.2}, "PBEsol against r²SCAN+rVV10": {"on_each_member's_sign": {"agree": 6, "disagree": 0}, "on_each_pair's_order": {"agree": 14, "disagree": 0, "too_close_to_tell": 1}, "mean_difference": -84.5, "mean_absolute_difference_as_percent_of_the_mean_size": 19.9, "mean_absolute_difference_in_changes_between_members_as_percent_of_their_mean_size": 8.5}, "LDA against r²SCAN+rVV10": {"on_each_member's_sign": {"agree": 6, "disagree": 0}, "on_each_pair's_order": {"agree": 12, "disagree": 1, "too_close_to_tell": 2}, "mean_difference": -26.8, "mean_absolute_difference_as_percent_of_the_mean_size": 7.7, "mean_absolute_difference_in_changes_between_members_as_percent_of_their_mean_size": 67.7}, "one-shot HSE06 against r²SCAN+rVV10": {"on_each_member's_sign": {"agree": 6, "disagree": 0}, "on_each_pair's_order": {"agree": 14, "disagree": 0, "too_close_to_tell": 1}, "mean_difference": -95.2, "mean_absolute_difference_as_percent_of_the_mean_size": 22.4, "mean_absolute_difference_in_changes_between_members_as_percent_of_their_mean_size": 2.9}}}, {"quantity": "the film's gap, in eV", "methods_and_checks": ["Single points, in VASP unless another code is named, on r²SCAN+rVV10 structures that the learned potential PET-MAD searched, at 0 K with static nuclei. One-shot HSE06 is HSE06's energy and levels on r²SCAN+rVV10's orbitals, without self-consistency. The crystals' ionisation energies in HSE06, one-shot or self-consistent, against 9 from photoemission on oxides and GaN: 7% off on average (our mark is 10%), and 3 are too large in size; the changes between them are 71% off (mark 50%), and 24 of 27 go the right way. This missed our marks. A search with twice the effort, from another seed, found a lower form, by over 0.02 J/m², in 0 of 40 bare films that keep their phase. The largest gain was 0.00 J/m², or 0% of their mean surface energy. The records give the forms so found, but a film with no such start may have missed as much. One-shot gaps are wider than self-consistent ones by 10% in TiO2, 32% in CeO2, and within 5% of them in our other compounds that had both."], "members": [{"member": "at -3% biaxial strain", "r²SCAN+rVV10": 4.22, "one-shot HSE06": 5.43}, {"member": "at -1.5% biaxial strain", "r²SCAN+rVV10": 4.0, "one-shot HSE06": 5.2}, {"member": "at its crystal's own lattice", "r²SCAN+rVV10": 3.98, "one-shot HSE06": 5.18}, {"member": "at +1.5% biaxial strain", "r²SCAN+rVV10": 4.01, "one-shot HSE06": 5.21}, {"member": "at +3% biaxial strain", "r²SCAN+rVV10": 4.05, "one-shot HSE06": 5.25}, {"member": "with its lattice free", "r²SCAN+rVV10": 3.96, "one-shot HSE06": 5.16}], "agreement": {"margin": 0.05, "one-shot HSE06 against r²SCAN+rVV10": {"on_each_member's_sign": {"agree": 6, "disagree": 0}, "on_each_pair's_order": {"agree": 7, "disagree": 0, "too_close_to_tell": 8}, "mean_difference": 1.2, "mean_absolute_difference_as_percent_of_the_mean_size": 29.8, "mean_absolute_difference_in_changes_between_members_as_percent_of_their_mean_size": 3.3}}}, {"quantity": "the crystal's ionisation energy through the film's faces, as their mean, in eV", "methods_and_checks": ["Single points, in VASP unless another code is named, on r²SCAN+rVV10 structures that the learned potential PET-MAD searched, at 0 K with static nuclei. One-shot HSE06 is HSE06's energy and levels on r²SCAN+rVV10's orbitals, without self-consistency. The crystals' ionisation energies in HSE06, one-shot or self-consistent, against 9 from photoemission on oxides and GaN: 7% off on average (our mark is 10%), and 3 are too large in size; the changes between them are 71% off (mark 50%), and 24 of 27 go the right way. This missed our marks. A search with twice the effort, from another seed, found a lower form, by over 0.02 J/m², in 0 of 40 bare films that keep their phase. The largest gain was 0.00 J/m², or 0% of their mean surface energy. The records give the forms so found, but a film with no such start may have missed as much. One-shot gaps are wider than self-consistent ones by 10% in TiO2, 32% in CeO2, and within 5% of them in our other compounds that had both."], "members": [{"member": "at -3% biaxial strain", "r²SCAN+rVV10": 7.6, "one-shot HSE06": 8.34}, {"member": "at -1.5% biaxial strain", "r²SCAN+rVV10": 7.37, "one-shot HSE06": 8.11}, {"member": "at its crystal's own lattice", "r²SCAN+rVV10": 7.21, "one-shot HSE06": 7.94}, {"member": "at +1.5% biaxial strain", "r²SCAN+rVV10": 7.1, "one-shot HSE06": 7.83}, {"member": "at +3% biaxial strain", "r²SCAN+rVV10": 7.03, "one-shot HSE06": 7.75}, {"member": "with its lattice free", "r²SCAN+rVV10": 7.21, "one-shot HSE06": 7.94}], "agreement": {"margin": 0.05, "one-shot HSE06 against r²SCAN+rVV10": {"on_each_member's_sign": {"agree": 6, "disagree": 0}, "on_each_pair's_order": {"agree": 14, "disagree": 0, "too_close_to_tell": 1}, "mean_difference": 0.732, "mean_absolute_difference_as_percent_of_the_mean_size": 10.1, "mean_absolute_difference_in_changes_between_members_as_percent_of_their_mean_size": 3.6}}}, {"quantity": "the mean surface stress, in N/m", "methods_and_checks": ["Single points, in VASP unless another code is named, on r²SCAN+rVV10 structures that the learned potential PET-MAD searched, at 0 K with static nuclei. One-shot HSE06 is HSE06's energy and levels on r²SCAN+rVV10's orbitals, without self-consistency. It hasn't been checked against measurements. A search with twice the effort, from another seed, found a lower form, by over 0.02 J/m², in 0 of 40 bare films that keep their phase. The largest gain was 0.00 J/m², or 0% of their mean surface energy. The records give the forms so found, but a film with no such start may have missed as much."], "members": [{"member": "at -3% biaxial strain", "r²SCAN+rVV10": 4.58}, {"member": "at -1.5% biaxial strain", "r²SCAN+rVV10": 3.06}, {"member": "at its crystal's own lattice", "r²SCAN+rVV10": 3.01}, {"member": "at +1.5% biaxial strain", "r²SCAN+rVV10": 3.18}, {"member": "at +3% biaxial strain", "r²SCAN+rVV10": 3.28}]}]}